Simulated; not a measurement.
{"property": "formation energy and charge levels of a defect in a 2D semiconductor or insulator", "host": "monolayer WS₂ (2H)", "formula": "WS2", "defect": "an interstitial of P inside the layer", "symbol": "P_i", "series": ["Interstitials in monolayer WS₂, with what is put in changing", "Monolayers with P as an interstitial, with the host changing"], "method": "Plane-wave PAW DFT in our DFT code, on a free-standing monolayer that repeats only in its plane, with no symmetry and no vibrations. r²SCAN+rVV10 made 103 rough relaxations in a cell of 48 sites at one k-point, from different sites, remade bonds, random moves and net spins, and from the lowest neutral shapes among 120 relaxations in a learned potential. The search had no starts from the learned potential PET-MAD. In 3,051 other cases its starts gave a neutral form over 0.1 eV (4% of a typical gap) below the other first starts' in 1.0%, and such a form of another defect in 2.4%. That test covered only neutral states. r²SCAN+rVV10 relaxed the lowest few at each charge in the main cell of 108 sites at Γ, and HSE06, which has no dispersion here, relaxed the lowest few of those, and each charge's shape at the next. r²SCAN+rVV10 also tried HSE06's lowest. rev-vdW-DF2 relaxed only r²SCAN+rVV10's lowest, or failing that HSE06's. Each of these three functionals has its own lattice, which is held. Forces were brought under 0.025 eV/Å. The charges from −2 to +2 were tried. The screened hybrid is a single point on HSE06's structure. It is r²SCAN with a share of exact exchange that follows the sheet's calculated screening, from 7% at short range to 100% at long range. Spin–orbit coupling is only in the values that name it, which are single points with any moment along the normal. Each listed charge's lowest state in the main cell was tested by our DFT code's search for lower electronic states. A charged cell is corrected to a lone defect by our own form of the dielectric-slab correction (after Komsa and others, Phys. Rev. X 4, 031044), with r²SCAN+rVV10's static polarisabilities and the far atoms' potentials.", "lab_check_and_known_error": "This kind missed its lab check for levels, sites and ionisation energies, and passed it for the type of doping. The levels were measured by tunnelling in Mo and W dichalcogenides on substrates, while these sheets are free, and are themselves uncertain by 0.1 to 0.35 eV. With spin–orbit shifts added, HSE06's one-electron levels missed 21 measured depths by 0.30 eV on average (14% of the gap, against a mark of 10%), mostly by being shallower, and ordered 87% of clearly different pairs rightly. Its charge transition levels missed 12 by 0.29 eV (15%), the screened hybrid's by 0.27 (14%), and both ordered only 55% rightly. HSE06 had the measured type of doping in 24 of 26 cases, and the site, shape or spin in 10 of 14, some of them measured on thicker crystals, and two hosts' ionisation energies missed by 3% on average. Before doubtful measurements were set aside those were 25 of 29, 10 of 15 and, for three hosts, 6%. No formation energy was checked against a measurement. In r²SCAN+rVV10, and mostly in Mo and W dichalcogenides, a cell about twice as large moved formation energies and levels by 0.02 eV on average (under 1% of the mean energy or gap), though a shallow carrier's can move by 0.2. In that functional VASP repeated 49 formation energies to 0.02 eV on average (0.7% of their mean size), and 99 levels to under 0.01 eV (0.3% of the gap). In 59 cases from across this kind, a search with three times the starts found an HSE06 state that was over 0.1 eV lower (4% of a typical gap) at 10 of 195 charges, by up to 0.85 eV, though at none in a Mo or W dichalcogenide.", "definitions": "A defect counts as named while its guests stay near their sites and no other atom leaves its own by most of a bond. Other defects of the same atoms, such as swaps, weren't searched in full. Charge transition levels are thermodynamic, between the lowest shapes and spins found at each charge, and include the weakly screened energy of charging a sheet in vacuum. Of the band gaps, only the screened hybrid's and G₀W₀'s have that energy too, so a level just beyond another method's edge (a negative depth) can be inside a free sheet's gap. The screened hybrid's depths can be a few tenths of an eV too large, as its gap is mostly wider than G₀W₀'s and lacks spin–orbit coupling. A substrate or a dielectric would narrow the gap, and make donors and acceptors shallower. A carrier spreads over the cell if its mean weight on the outer half of the atoms is over 60% of that on all. A charge that is only such a carrier isn't counted, and a method that doesn't hold a charge has no value for its levels. A defect that is positive at mid-gap acts as a donor, and one that is negative as an acceptor, while a neutral one may still be a deep trap. There two charges are given where a level lies within 0.1 eV, and a neutral defect's spread carrier counts as given up. The screening length is 2π times the in-plane polarisability. One-electron levels are Kohn–Sham eigenvalues above that method's valence band, aligned by the far atoms with no charge correction. They're among the ten bands on either side of the last filled one, less those that spread over the cell. Without spin or spin–orbit coupling each holds two electrons. HSE06's solid reservoirs have r²SCAN+rVV10's cells, which are scaled to its own minimum unless they hold layers, chains or molecules. In a limit that is rich in one of the host's elements, the monolayer sets the other's, and no further compound is considered. A method in which the monolayer is unstable against its elements has no such limits. Heights count from the bent sheet, and nearest atoms are in Å from the defect's middle, with z along the normal. Moments are Hirshfeld's. A small v is a vacancy.", "notes": ["In HSE06 and r²SCAN+rVV10 neutral P_i is metastable, since the same atoms are lower as another defect, which is described at the end. No barrier between them was calculated, and no other neutral value is of that form.", "In HSE06 the level to the charge +2 lies well inside the valence band, and isn't listed.", "In r²SCAN+rVV10 the level to the charge -2 lies well inside the conduction band, and isn't listed."], "host_values": {"lattice_constants_Å": {"HSE06": [3.159], "r²SCAN+rVV10": [3.17], "rev-vdW-DF2": [3.173]}, "bonds_in_HSE06_Å": {"W–S": [2.4]}, "band_gap_eV": {"HSE06": 2.36, "screened hybrid": 2.93, "r²SCAN+rVV10": 1.97, "rev-vdW-DF2": 1.86, "r²SCAN+rVV10 with spin–orbit coupling": 1.71, "G₀W₀ from r²SCAN, on HSE06's structure": 2.7}, "valence_band_from_the_vacuum_eV": {"HSE06": -6.11, "screened hybrid": -6.43, "r²SCAN+rVV10": -5.95, "rev-vdW-DF2": -5.93, "r²SCAN+rVV10 with spin–orbit coupling": -5.72}, "static_screening_length_in_r²SCAN+rVV10_Å": 37.7, "formation_energy_eV_per_formula_unit": {"HSE06": -2.74, "r²SCAN+rVV10": -2.55, "rev-vdW-DF2": -2.49}}, "formation_energy_when_neutral_eV": {"caution": "Some of these results are doubtful; see the notes after them.", "from black P": {"HSE06": 6.13, "r²SCAN+rVV10": 6.08, "rev-vdW-DF2": 5.96}, "notes_on_the_results": {"caution": ["At the charge 0 the same atoms were 4.5 eV lower as another defect, in HSE06, which isn't counted."]}}, "energy_released_as_the_free_neutral_atom_joins_the_sheet_eV": {"HSE06": -2.8, "r²SCAN+rVV10": -2.53, "rev-vdW-DF2": -2.31}, "charge_with_the_Fermi_level_at_mid_gap": {"HSE06": "+1 or 0", "screened hybrid": "+1 or 0", "r²SCAN+rVV10": "+1 or 0", "rev-vdW-DF2": "0"}, "charges_stable_within_the_gap": {"HSE06": [1, 0, -1], "screened hybrid": [1, 0, -1]}, "charge_transition_levels": [{"transition": "(+1/0)", "caution": "Some of these results are doubtful; see the notes after them.", "from_the_vacuum_eV": {"HSE06": -5.0, "screened hybrid": -5.02, "r²SCAN+rVV10": -5.06, "rev-vdW-DF2": -5.24, "r²SCAN+rVV10 with spin–orbit coupling": -5.06}, "above_the_valence_band_eV": {"HSE06": 1.11, "screened hybrid": 1.41, "r²SCAN+rVV10": 0.89, "rev-vdW-DF2": 0.69, "r²SCAN+rVV10 with spin–orbit coupling": 0.67}, "below_the_conduction_band_eV": {"HSE06": 1.25, "screened hybrid": 1.52, "r²SCAN+rVV10": 1.08, "rev-vdW-DF2": 1.18, "r²SCAN+rVV10 with spin–orbit coupling": 1.04}, "notes_on_the_results": {"caution": ["At the charge 0 the same atoms were 4.5 eV lower as another defect, in HSE06, which isn't counted."]}}, {"transition": "(0/-1)", "caution": "Some of these results are doubtful; see the notes after them.", "from_the_vacuum_eV": {"HSE06": -3.98, "screened hybrid": -4.04, "r²SCAN+rVV10": -4.1, "rev-vdW-DF2": -4.26, "r²SCAN+rVV10 with spin–orbit coupling": -4.1}, "above_the_valence_band_eV": {"HSE06": 2.13, "screened hybrid": 2.39, "r²SCAN+rVV10": 1.85, "rev-vdW-DF2": 1.67, "r²SCAN+rVV10 with spin–orbit coupling": 1.62}, "below_the_conduction_band_eV": {"HSE06": 0.23, "screened hybrid": 0.53, "r²SCAN+rVV10": 0.12, "rev-vdW-DF2": 0.19, "r²SCAN+rVV10 with spin–orbit coupling": 0.09}, "notes_on_the_results": {"caution": ["At the charge 0 the same atoms were 4.5 eV lower as another defect, in HSE06, which isn't counted."]}}], "agreement_of_the_methods": "HSE06, r²SCAN+rVV10 and rev-vdW-DF2 agree on the sign of the formation energy from the elements, and span 0.17 eV, or 3% of the largest. HSE06, screened hybrid, r²SCAN+rVV10 and rev-vdW-DF2 agree on its charge at mid-gap, though a level lies close to there. From the vacuum, the 4 functionals' (+1/0) levels span 0.24 eV, or 10% of HSE06's gap. From the vacuum, the 4 functionals' (0/-1) levels span 0.28 eV, or 12% of HSE06's gap.", "states": [{"charge": 1, "method": "HSE06", "net_spin_μB": 2, "structure": "One W lies 1.08 Å along the normal from a site of W, with 1 P at 2.25 Å, 3 S at 2.27 Å and 6 W at 3.37 Å. From it, that site's other neighbours are 3 S at 3.46 Å. One P lies 1.16 Å along the normal from a site of W, with 3 S at 2.08 Å and 1 W at 2.25 Å.", "largest_moments_μB": ["W 1.24", "S 0.07", "S 0.07", "S 0.07", "P 0.05"], "Bader_charges_e": ["W +1.30", "P +0.84"], "one_electron_levels_in_the_gap_eV": {"HSE06": ["0.21 (×2): up, filled, 68% on W, 30% on S", "2.22: up, empty, 69% on W, 29% on S", "1.80 (×2): down, empty, 64% on W, 32% on S"], "r²SCAN+rVV10 with spin–orbit coupling": ["0.02: filled", "0.19: filled", "1.10: empty", "1.14: empty", "1.56: empty", "1.60: empty"]}, "charge_correction_eV": 0.81, "nearest_atoms": ["W 0.00 0.00 -1.14", "P 0.00 0.00 1.11", "S -1.73 -1.00 1.70", "S 0.00 2.00 1.69", "S 1.73 -1.00 1.69", "S 0.00 2.16 -1.83", "S 1.87 -1.08 -1.83", "S -1.87 -1.08 -1.83", "W 3.19 0.00 -0.07", "W -3.19 0.00 -0.07", "W -1.59 -2.77 -0.07", "W -1.60 2.76 -0.07", "W 1.59 -2.77 -0.07", "W 1.60 2.76 -0.07", "S -3.16 1.82 1.49", "S 3.16 1.82 1.49", "S 0.00 -3.65 1.49"]}, {"charge": 0, "method": "HSE06", "net_spin_μB": 1, "structure": "One W lies 1.13 Å along the normal from a site of W, with 1 P at 2.21 Å, 3 S at 2.27 Å and 6 W at 3.36 (×2) and 3.40 (×4) Å. From it, that site's other neighbours are 3 S at 3.45 and 3.51 (×2) Å. One P lies 1.07 Å along the normal and 0.07 Å sideways from a site of W, with 3 S at 2.09 Å and 1 W at 2.21 Å.", "largest_moments_μB": ["W 0.64", "W 0.08", "W 0.07"], "Bader_charges_e": ["W +1.19", "P +0.83"], "one_electron_levels_in_the_gap_eV": {"HSE06": ["0.14: up, filled, 59% on W, 37% on S", "0.64: up, filled, 68% on W, 30% on S", "0.92: up, filled, 66% on W, 30% on S", "0.17: down, filled, 59% on W, 38% on S", "1.15: down, filled, 65% on W, 30% on S", "2.06: down, empty, 63% on W, 33% on S"], "r²SCAN+rVV10 with spin–orbit coupling": ["0.01: filled", "0.49: filled", "0.73: filled", "0.96: filled", "1.33: empty"]}, "nearest_atoms": ["W -0.02 -0.01 -1.19", "P 0.02 0.01 1.02", "S 1.69 -1.03 1.70", "S -0.05 1.98 1.70", "S -1.72 -0.99 1.64", "S -1.90 -1.09 -1.83", "S -0.05 2.17 -1.84", "S 1.85 -1.12 -1.85", "W -3.23 -0.02 -0.08", "W -1.64 -2.79 -0.08", "W -1.64 2.74 -0.07", "W 1.56 -2.79 -0.07", "W 3.15 -0.07 -0.08", "W 1.52 2.77 -0.08", "S 3.09 1.78 1.47", "S 3.13 1.81 -1.59", "S -0.04 -3.67 1.49", "S -3.20 1.80 1.49"]}, {"charge": -1, "method": "HSE06", "net_spin_μB": 0, "structure": "One W lies 1.17 Å along the normal from a site of W, with 1 P at 2.17 Å, 3 S at 2.27 Å and 6 W at 3.40 Å. From it, that site's other neighbours are 3 S at 3.51 Å. One P lies 1.00 Å along the normal from a site of W, with 3 S at 2.11 Å and 1 W at 2.17 Å.", "Bader_charges_e": ["W +1.08", "P +0.81"], "one_electron_levels_in_the_gap_eV": {"HSE06": ["0.38: filled, 59% on W, 37% on S", "1.40 (×2): filled, 65% on W, 30% on S, 5% on P"], "r²SCAN+rVV10 with spin–orbit coupling": ["0.19 (×2): filled", "1.14 (×4): filled"]}, "charge_correction_eV": 0.78, "nearest_atoms": ["W 0.00 0.00 -1.23", "P 0.00 0.00 0.94", "S 0.00 1.97 1.68", "S 1.71 -0.99 1.68", "S -1.71 -0.99 1.68", "S 0.00 2.18 -1.85", "S 1.89 -1.09 -1.85", "S -1.89 -1.09 -1.84", "W -3.20 -0.03 -0.08", "W -1.62 -2.76 -0.08", "W 1.62 -2.76 -0.08", "W 3.20 -0.03 -0.08", "W 1.57 2.79 -0.08", "W -1.58 2.78 -0.08", "S 3.14 1.81 1.48", "S -3.14 1.81 1.48", "S 0.00 -3.63 1.48", "S 3.18 1.83 -1.60", "S -3.18 1.84 -1.59", "S 0.00 -3.68 -1.60"], "next_states_found": [{"higher_by_eV": {"HSE06": 0.37}, "net_spin_μB": 2, "structure": "One P lies 0.73 Å from the sheet's middle plane, in a hollow, with 2 S at 2.15 Å and 3 W at 2.29 and 2.40 (×2) Å. Of the host's atoms, these have drawn apart: S–W from 2.40 to 3.44 Å (×2). The sheet bends by 0.2 Å across the cell."}]}], "lowest_neutral_shapes_of_the_search": [{"method": "r²SCAN+rVV10, roughly, in the small cell", "above_the_lowest_eV": 0.0, "net_spin_μB": 1, "structure": "One W lies 1.14 Å along the normal and 0.05 Å sideways from a site of W, with 1 P at 2.21 Å, 3 S at 2.26 Å and 6 W at 3.36 (×2), 3.39 (×2) and 3.42 (×2) Å. From it, that site's other neighbours are 3 S at 3.48 and 3.52 (×2) Å. One P lies 1.07 Å along the normal and 0.07 Å sideways from a site of W, with 3 S at 2.09 (×2) and 2.12 Å and 1 W at 2.21 Å."}, {"method": "r²SCAN+rVV10, roughly, in the small cell", "above_the_lowest_eV": 0.5, "net_spin_μB": 1, "structure": "One P lies 1.12 Å from the sheet's middle plane, in a hollow, with 2 S at 2.05 Å and 3 W at 2.20 and 2.65 (×2) Å. Of the host's atoms, these have drawn apart: S–W from 2.41 to 3.57 Å and S–W from 2.41 to 3.58 Å. The sheet bends by 0.2 Å across the cell."}, {"method": "r²SCAN+rVV10, roughly, in the small cell", "above_the_lowest_eV": 0.7, "net_spin_μB": 1, "structure": "One P lies 0.53 Å from the sheet's middle plane, in a hollow, with 3 S at 2.18, 2.28 and 2.39 Å and 3 W at 2.24 (×2) and 2.31 Å. Of the host's atoms, these have drawn together: W–W from 3.17 to 2.81 Å. Of the host's atoms, these have drawn apart: S–W from 2.41 to 3.25 Å."}, {"method": "r²SCAN+rVV10, roughly, in the small cell", "above_the_lowest_eV": 0.73, "net_spin_μB": 3, "structure": "One P lies 0.91 Å from the sheet's middle plane, in a hollow, with 2 S at 2.08 Å and 3 W at 2.27 and 2.50 (×2) Å. Of the host's atoms, these have drawn apart: S–W from 2.41 to 3.50 Å and S–W from 2.41 to 3.51 Å. The sheet bends by 0.2 Å across the cell."}], "the_same_neutral_atoms_as_another_defect": {"lower_by_eV": {"HSE06": 4.45, "r²SCAN+rVV10": 4.48}, "method": "HSE06", "net_spin_μB": 1, "structure": "One S lies 1.94 Å outwards from a site of S, with 1 P at 1.95 Å. From it, that site's other neighbours are 3 W at 3.96 (×2) and 3.98 Å. One P lies 0.07 Å sideways from a site of S, with 1 S at 1.95 Å and 3 W at 2.41 (×2) and 2.47 Å."}, "run_times": ["r²SCAN+rVV10 single point in our DFT code (48 atoms): 13 s on 4 vCPUs (AMD EPYC).", "r²SCAN+rVV10 rough relaxations of the search, up to eight in turn, in our DFT code, 19 runs (49 atoms): 44 to 4,037 s each on 4 vCPUs (AMD EPYC 9755).", "relaxations with a learned potential, and not DFT (49 atoms): 6 s on one shared H100.", "r²SCAN+rVV10 single point in our DFT code, 6 runs (108 to 109 atoms): 21 to 114 s each on 16 vCPUs (AMD EPYC, AMD EPYC 9755, Intel Xeon 6975P-C).", "r²SCAN+rVV10 relaxation in our DFT code, 12 runs (109 atoms): 77 to 317 s each on 16 vCPUs (AMD EPYC 9755, Intel Xeon 6975P-C, Intel Xeon Platinum 8488C).", "HSE06 single point in our DFT code (108 atoms): 15 s on one H200.", "HSE06 relaxation in our DFT code, 6 runs (109 atoms): 16 to 22 s each on one H100.", "r²SCAN+rVV10 search for a lower electronic state in our DFT code, 6 runs (109 atoms): 234 to 454 s each on 16 vCPUs (AMD EPYC 9755, Intel Xeon 6975P-C).", "HSE06 search for a lower electronic state in our DFT code, 5 runs (109 atoms): 35 to 43 s each on one H100.", "screened hybrid single point in our DFT code (108 atoms): 20 s on one H200.", "screened hybrid single point with a search for a lower electronic state in our DFT code, 4 runs (109 atoms): 38 to 96 s each on one H100.", "rev-vdW-DF2 single point in our DFT code (108 atoms): 19 s on 16 vCPUs (AMD EPYC).", "rev-vdW-DF2 relaxation with a search for a lower electronic state in our DFT code, 4 runs (109 atoms): 114 to 328 s each on 16 vCPUs (AMD EPYC 9755, Intel Xeon 6975P-C).", "r²SCAN+rVV10 spin–orbit single point in our DFT code (108 atoms): 9 s on one H200.", "r²SCAN+rVV10 spin–orbit single point with a search for a lower electronic state in our DFT code, 4 runs (109 atoms): 18 to 35 s each on one H100."]}